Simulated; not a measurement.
{"formula": "Ti2Cu3", "space_group": "P4/nmm", "property": "shifts of the vibrations at Γ with pressure", "method": {"name": "harmonic modes at Γ, from force constants by displacements in r²SCAN, in cells with 2% less and more volume, with the shape and atoms relaxed, in the same magnetic order", "program": "The DFT code, with our own scripts for the modes and their slopes", "known_error": "In our only test on a metal, Sb, the slope was nearly twice the measured one, while in 14 insulators without moments, half of 62 measured slopes, all under 10 cm⁻¹ per GPa, were met within 0.4."}, "notes": ["A Grüneisen parameter is −d ln ν/d ln V, and a slope is that times the frequency over the bulk modulus, both at zero pressure and 0 K.", "In our tests, two codes' Grüneisen parameters differed by up to 0.15 for lines above 170 cm⁻¹, and mostly by up to 0.4 for those from 90 to 150, and none under 90 was compared. For a line near 90 cm⁻¹ that pressure softens fast, they were −5.9 and −4.4.", "In our tests on 20 non-magnetic metals in r²SCAN, 1.5 times the k-points along each axis changed the highest line's Grüneisen parameter by 3% or less in 18, and by 10 and 14% in the other two.", "The k-points can move a metal's low modes far: in our tests a denser mesh raised one by half in one metal, and made a large imaginary one real in another.", "The remaining notes are on the crystal's structure and ground state.", "r²SCAN can give a metal moments that are too large, or that the real one lacks, and can choose the wrong order."], "caution": "Some of these results are doubtful; see the notes after them.", "values": {"highest_mode_slope_cm-1_per_GPa": 3.1, "highest_mode_gruneisen_parameter": 1.44, "least_gruneisen_parameter_of_modes_from_50_cm-1": 1.3, "modes": [{"frequency_cm-1": 83, "symmetry": "Eu", "allowed_in": "infrared", "gruneisen_parameter": 1.4, "slope_cm-1_per_GPa": 0.8, "kinetic_energy_and_motion": "Cu 60%, Ti 40%"}, {"frequency_cm-1": 85, "symmetry": "Eg", "allowed_in": "Raman", "gruneisen_parameter": 1.3, "slope_cm-1_per_GPa": 0.7, "kinetic_energy_and_motion": "Cu 78%, Ti 22%"}, {"frequency_cm-1": 118, "symmetry": "A1g", "allowed_in": "Raman", "gruneisen_parameter": 1.9, "slope_cm-1_per_GPa": 1.5, "kinetic_energy_and_motion": "Cu 86%"}, {"frequency_cm-1": 130, "symmetry": "A2u", "allowed_in": "infrared", "gruneisen_parameter": 1.8, "slope_cm-1_per_GPa": 1.6, "kinetic_energy_and_motion": "Cu 73%, Ti 27%"}, {"frequency_cm-1": 152, "symmetry": "Eu", "allowed_in": "infrared", "gruneisen_parameter": 1.5, "slope_cm-1_per_GPa": 1.5, "kinetic_energy_and_motion": "Cu 72%, Ti 28%"}, {"frequency_cm-1": 160, "symmetry": "Eg", "allowed_in": "Raman", "gruneisen_parameter": 1.6, "slope_cm-1_per_GPa": 1.7, "kinetic_energy_and_motion": "Cu 72%, Ti 28%"}, {"frequency_cm-1": 191, "symmetry": "A2u", "allowed_in": "infrared", "gruneisen_parameter": 1.92, "slope_cm-1_per_GPa": 2.5, "kinetic_energy_and_motion": "Cu 92%"}, {"frequency_cm-1": 192, "symmetry": "A1g", "allowed_in": "Raman", "gruneisen_parameter": 1.86, "slope_cm-1_per_GPa": 2.4, "kinetic_energy_and_motion": "Cu 99%"}, {"frequency_cm-1": 194, "symmetry": "Eg", "allowed_in": "Raman", "gruneisen_parameter": 1.91, "slope_cm-1_per_GPa": 2.5, "kinetic_energy_and_motion": "Cu 97%"}, {"frequency_cm-1": 202, "symmetry": "A1g", "allowed_in": "Raman", "gruneisen_parameter": 1.89, "slope_cm-1_per_GPa": 2.5, "kinetic_energy_and_motion": "Cu 100%"}, {"frequency_cm-1": 205, "symmetry": "Eu", "allowed_in": "infrared", "gruneisen_parameter": 1.75, "slope_cm-1_per_GPa": 2.4, "kinetic_energy_and_motion": "Cu 65%, Ti 35%"}, {"frequency_cm-1": 217, "symmetry": "A2u", "allowed_in": "infrared", "gruneisen_parameter": 1.85, "slope_cm-1_per_GPa": 2.7, "kinetic_energy_and_motion": "Ti 55%, Cu 45%"}, {"frequency_cm-1": 232, "symmetry": "Eu", "allowed_in": "infrared", "gruneisen_parameter": 1.66, "slope_cm-1_per_GPa": 2.6, "kinetic_energy_and_motion": "Ti 63%, Cu 37%"}, {"frequency_cm-1": 236, "symmetry": "Eg", "allowed_in": "Raman", "gruneisen_parameter": 1.82, "slope_cm-1_per_GPa": 2.9, "kinetic_energy_and_motion": "Ti 55%, Cu 45%"}, {"frequency_cm-1": 269, "symmetry": "Eg", "allowed_in": "Raman", "gruneisen_parameter": 1.48, "slope_cm-1_per_GPa": 2.7, "kinetic_energy_and_motion": "Ti 92%"}, {"frequency_cm-1": 278, "symmetry": "A1g", "allowed_in": "Raman", "gruneisen_parameter": 1.57, "slope_cm-1_per_GPa": 2.9, "kinetic_energy_and_motion": "Ti 89%"}, {"frequency_cm-1": 279, "symmetry": "A2u", "allowed_in": "infrared", "gruneisen_parameter": 1.71, "slope_cm-1_per_GPa": 3.2, "kinetic_energy_and_motion": "Ti 77%, Cu 23%"}, {"frequency_cm-1": 325, "symmetry": "A1g", "allowed_in": "Raman", "gruneisen_parameter": 1.44, "slope_cm-1_per_GPa": 3.1, "kinetic_energy_and_motion": "Ti 96%"}], "bulk_modulus_GPa": 150, "percent_change_of_axes_for_1_percent_of_volume": {"a": 0.34, "c": 0.33}}, "structure": {"origin_choice": 2, "cell": {"a": 3.119, "c": 13.921}, "sites": [["Ti", "2c", 0.25, 0.25, 0.0609], ["Ti", "2c", 0.25, 0.25, 0.6459], ["Cu", "2c", 0.25, 0.25, 0.2549], ["Cu", "2c", 0.25, 0.25, 0.4556], ["Cu", "2c", 0.25, 0.25, 0.8357]], "relaxed_in": "r²SCAN", "starting_structure": "a measured one from the Crystallography Open Database"}, "ground_state": {"method": "r²SCAN", "program": "dft", "energy_above_hull_meV_per_atom": 2, "magnetic_order": "antiferromagnetic"}, "notes_on_the_results": {"notes": ["If it's really a metal, free electrons largely hide the infrared lines.", "Its harmonic spectrum, by frozen waves, has a mode of 36i cm⁻¹ at M, so the crystal may distort at 0 K, and all of this is for the undistorted structure. r²SCAN can invent an imaginary mode in a magnetic metal: in our test it gave a stable ferromagnet (hcp Co) a large one, in two programs.", "The remaining notes are on the crystal's structure and ground state.", "Learned potentials relaxed some other structures of this formula and put them higher, and DFT didn't calculate them, so one may still be lower."]}, "run_times": {"this_property": ["r²SCAN relaxation in a fixed cell, 5 runs (20 atoms, 324 k-points, spin-polarised): from 29 s (1 step) to 67 s (3 steps) on 16 vCPUs (AMD EPYC), summing to 4.1 min.", "r²SCAN finite-difference Γ-point phonons with their ground state, 3 runs (20 atoms, 324 k-points, spin-polarised): 34 to 36 min each on 16 vCPUs (AMD EPYC), summing to 1.7 h.", "Together these used 29 vCPU-hours."]}}